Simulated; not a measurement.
{"formula": "C2H3ClCuN", "space_group": "Pnma", "property": "orbital make-up of the electronic states", "method": {"name": "r²SCAN+rVV10, with Löwdin's projections of the states", "program": "our DFT code", "known_error": "In our tests on 61 crystals, our DFT code and VASP agreed within 0.05 eV on a centre and 1 point on a share nine times in ten, but another choice of orbitals often changes a share by 10 to 60% of itself, and typically moves a centre by 0.1 eV, or by 0.3 for an early metal's d and 0.7 for a metal's p."}, "notes": ["Our DFT code projects the states on free atoms' orbitals, made orthogonal by Löwdin's method, and our own script averages over energy, so counts and shares are approximate.", "A shell's centre is the mean energy of the middle 80% of its filled states, over all its element's atoms, and its marks are the means around their 10% and 90% points. Its count includes its share of the bonds, so a formally empty shell has one too.", "What a shell has below the lowest energy that is counted, as in the 2s bands of N, O and F, is left out, so its count can be short.", "Energies are from the valence-band top, and states are counted down to −12 eV. A shell may have gaps between its marks, so its centre is a mean and needn't be a level. Weight in a distant band can pull a mark far out, and the centre too.", "The shares of the highest filled and the lowest empty state are means over any states that are degenerate with them. Those within 0.3 eV can differ, since a flatter band nearby can outweigh that state.", "The rest of the states lies in shells that aren't named, such as most elements' outer s, or in no orbital, as between the atoms. Most metals' empty p shells aren't projected on, so their neighbours' counts and shares take in part of that weight.", "The remaining notes are on the crystal's structure and ground state.", "r²SCAN binds monovalent Cu in halides too weakly against divalent Cu and the metal, by 0.3 to 0.5 eV for each Cu atom in our tests against measurement. So it makes the real CuCl, CuBr and CuI unstable, and halides with less Cu too stable.", "r²SCAN+rVV10 puts Cu's and Ag's filled d levels too high, so such a compound's gap is typically 0.6 to 1.1 eV too narrow, and can close."], "structure": {"cell": {"a": 8.479, "b": 3.805, "c": 11.948}, "sites": [["Cu", "4c", 0.1189, 0.25, 0.0618], ["C", "4c", 0.1307, 0.25, 0.3564], ["C", "4c", 0.4653, 0.25, 0.1171], ["N", "4c", 0.3329, 0.25, 0.094], ["H", "4c", 0.2009, 0.25, 0.4331], ["H", "8d", 0.1606, 0.0195, 0.3067], ["Cl", "4c", 0.0231, 0.25, 0.874]], "relaxed_in": "r²SCAN+rVV10", "starting_structure": "a measured one from the Crystallography Open Database"}, "values": {"filled_shells": {"Cu 3d": {"electrons_per_atom": 9.8, "centre_eV": -0.83, "lower_mark_eV": -2.9, "upper_mark_eV": -0.2}, "C 2p": {"electrons_per_atom": 2.7, "centre_eV": -6.74, "lower_mark_eV": -8.7, "upper_mark_eV": -4.0}, "N 2p": {"electrons_per_atom": 3.7, "centre_eV": -5.79, "lower_mark_eV": -8.4, "upper_mark_eV": -4.3}, "H 1s": {"electrons_per_atom": 0.6, "centre_eV": -6.96, "lower_mark_eV": -9.0, "upper_mark_eV": -4.5}, "Cl 3p": {"electrons_per_atom": 5.6, "centre_eV": -3.98, "lower_mark_eV": -5.0, "upper_mark_eV": -1.3}}, "shares_within_0.3_eV_of_the_valence_band_top_percent": {"Cu 3d": 76, "Cl 3p": 18, "N 2p": 1, "C 2p": 1, "the rest": 3}, "shares_within_0.3_eV_of_the_conduction_band_bottom_percent": {"C 2p": 35, "N 2p": 30, "H 1s": 15, "Cu 3d": 5, "Cl 3p": 1, "the rest": 13}, "shares_of_the_highest_filled_state_percent": {"Cu 3d": 72, "Cl 3p": 26, "C 2p": 1, "the rest": 1}, "shares_of_the_lowest_empty_state_percent": {"C 2p": 34, "N 2p": 30, "H 1s": 17, "Cu 3d": 5, "Cl 3p": 1, "the rest": 14}}, "ground_state": {"method": "r²SCAN+rVV10", "program": "our DFT code", "energy_above_hull_meV_per_atom": 254, "magnetic_order": "none"}, "notes_on_the_results": {"notes": ["The remaining notes are on the crystal's structure and ground state.", "Its volume ends 8% smaller than in the measured structure from which it began. The calculation leaves out thermal and zero-point expansion."]}, "run_times": {"this_property": ["Our DFT code, r²SCAN+rVV10 single point with density of states (32 atoms, 63 k-points, 525-point k-mesh for the density of states): 34 s on 16 vCPUs (AMD EPYC)."]}}